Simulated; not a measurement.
{"material": "amorphous SiO₂/largely crystalline HfO₂ with an oxide layer of 75% Sn and 25% Tc", "family": "dipole layers between amorphous silica and largely crystalline hafnia", "design": {"dopant": "Tc", "codopant": "Sn", "share": 75}, "added_cations_1e14_per_cm2": {"Sn": 5.44, "Tc": 1.81}, "method": "Learned potentials made this structure. NEP89 quenched the two films, and PET-MAD relaxed them, and then, with every mass set to 25 u, melted the middle of the stack at 5000 K, held it at 3200 K for 4.5 ps, cooled it to 1400 K in 9 ps and then to 100 K, and relaxed it. r²SCAN at 500 eV (PAW, Γ point, dipole correction) then relaxed it for up to 12 steps, towards 0.12 eV/Å. Atoms tagged 0 stayed where the potentials put them, and those tagged 2 moved as one body. The undoped stacks' and crystalline oxides' values were calculated beforehand in the DFT code, with the same PAW files. A threshold shift is the vacuum step of a blank, which is the same stack with a layer of HfO₂, less this stack's. In trials with Tc alone, no chain of bonds joined the silica to the hafnia in 8 of 11 cells. The shift of such a cell is that of two separate faces with the oxide between them, and not of a bonded gate stack.", "check_against_measurements": "This method missed its check: for six elements, differences between mean shifts were 0.32 V off, where 0.25 was allowed and predicting no change gives 0.44. That supports a large change's direction, and not its size. The other quantities are unchecked. No measured shift was compared for Sn. No measured shift was compared for Tc.", "limits": "There is no silicon channel, gate metal or fixed charge, and the layer was put at the interface by hand. The potentials have no explicit long-range electrostatics. PET-MAD's energies favour large dipoles more than r²SCAN's do, so it probably exaggerates differences between layers. The slab's free faces can set its gap. The melt's height is fixed by an assumed volume for each oxide, which the added thickness mostly repeats.", "note": "This is one small glass. Its step scatters from glass to glass by 0.6 to 1.2 V, depending on the layer, so only the mean of many is a prediction. A state's shares are as the DFT code divides it among the atoms, and another division would give other shares.", "zero_of_the_shifts": "The blank only adds HfO₂ to HfO₂, which should shift nothing, yet its vacuum step lies 0.26 ± 0.05 V from that of the stack with no layer, for an unknown cause. So the zero of these shifts is unsure by about that much, and those from the blank were mostly more negative than the measured ones.", "threshold_shift_of_all_cells_V": {"mean": 0.016, "standard_error": 0.079, "cells": 110, "mean_from_the_stack_with_no_layer": 0.303}, "r2SCAN": {"vacuum_step_hafnia_less_silica_eV": -1.457, "slab_gap_eV": 1.182, "highest_filled_state_shares": {"Si": 0.01, "O": 0.96, "Hf": 0.02, "Tc": 0.0, "Sn": 0.01}, "lowest_empty_state_shares": {"Si": 0.0, "O": 0.48, "Hf": 0.02, "Tc": 0.49, "Sn": 0.01}, "threshold_shift_V": -0.069, "largest_force_left_eV_per_angstrom": 0.081, "dopants": {"Sn": {"effective_coordination_number": 5.0, "oxygen_bond_angstrom": 2.05, "share_of_its_oxygens_on_Si": 0.3, "share_of_its_oxygens_on_Hf": 0.67}, "Tc": {"effective_coordination_number": 4.05, "oxygen_bond_angstrom": 1.751, "share_of_its_oxygens_on_Si": 0.0, "share_of_its_oxygens_on_Hf": 0.78}}, "Si_O_Si_bridges": 44, "oxygens_on_one_Si": 8, "O_O_bonds": 0}, "structure_from_the_learned_potentials": {"cell_angstrom": [10.5, 10.5, 30.0], "elements": "Si Si O O Si O Si O Si Si O O O O O O Si O O Si O O Si O O O O O Si O O O O Si O O Si Si O O Si O Si Si O O Si Si O O O O O O Si O O O O O O O Si O O Si O Si Si O O Si O O O Hf Hf O Hf Hf O Hf Hf O O O O O O Hf O O O O O O O O O Hf Hf O O O Hf Hf O O O Hf O O O O Hf O Hf O O Hf Hf O Hf Hf Hf Hf O O O O O Hf O Hf O O O O O Hf O O O Hf O Tc O O O O O O O Sn O Sn O Sn O O O O O O O O O Sn Tc Sn Sn", "tags": "101011110001111000100001101100000001100111100011101010011100011000010001112212221112122122111221222121121112122221211122121121211122221121211122111111111111111111111111111", "positions_angstrom": [[1.948, 5.048, 13.67], [3.743, 7.962, 6.188], [0.009, 9.988, 13.062], [6.683, 7.696, 8.083], [8.516, 6.451, 13.776], [1.233, 7.753, 9.559], [6.23, 9.776, 12.042], [2.712, 5.615, 9.227], [7.82, 4.75, 7.241], [2.595, 2.684, 7.517], [5.491, 1.182, 6.354], [2.867, 1.437, 13.052], [5.196, 5.654, 12.592], [5.442, 0.483, 12.791], [6.126, 9.993, 10.431], [7.615, 5.301, 8.759], [2.109, 6.927, 8.497], [10.08, 1.79, 8.353], [6.205, 6.799, 10.48], [6.416, 6.373, 8.967], [4.412, 10.348, 8.316], [3.906, 3.559, 7.836], [4.159, 0.345, 6.78], [7.815, 9.684, 12.463], [5.405, 8.409, 12.377], [9.396, 4.462, 7.077], [4.779, 3.04, 12.602], [4.224, 1.239, 10.631], [6.806, 7.455, 6.471], [1.114, 6.364, 7.365], [6.284, 1.548, 8.85], [2.072, 2.208, 8.953], [2.573, 7.153, 5.335], [4.028, 4.717, 8.957], [5.128, 5.672, 8.304], [0.504, 1.646, 11.037], [10.484, 8.778, 9.394], [6.64, 1.864, 7.285], [7.368, 5.939, 6.215], [2.81, 4.909, 12.288], [9.819, 3.851, 14.076], [0.777, 3.928, 13.293], [9.328, 9.113, 12.337], [9.496, 8.738, 6.543], [3.752, 9.564, 5.888], [1.523, 3.654, 6.844], [4.321, 1.527, 12.236], [0.731, 1.361, 9.463], [4.545, 4.223, 10.391], [0.493, 5.216, 5.148], [7.373, 6.939, 12.81], [6.892, 3.44, 7.008], [9.979, 4.299, 15.593], [9.544, 8.254, 8.104], [1.056, 6.641, 5.773], [8.934, 4.986, 13.287], [9.616, 8.749, 10.784], [9.426, 2.331, 13.651], [3.296, 7.754, 7.752], [2.926, 1.389, 6.626], [8.011, 1.134, 6.888], [0.711, 10.226, 9.246], [4.31, 4.46, 11.973], [10.473, 7.84, 5.59], [5.292, 7.533, 5.855], [9.605, 1.288, 6.859], [10.063, 10.273, 6.478], [5.239, 0.525, 9.551], [0.107, 3.94, 6.14], [7.954, 8.522, 6.001], [10.096, 2.412, 5.751], [5.982, 6.932, 12.057], [0.844, 2.169, 21.223], [9.471, 9.292, 15.994], [1.995, 3.997, 23.035], [8.715, 0.496, 24.417], [5.187, 3.989, 20.615], [4.714, 7.501, 22.842], [3.468, 0.498, 24.427], [6.129, 2.247, 23.317], [3.391, 2.702, 20.873], [5.106, 1.701, 17.44], [0.113, 0.489, 20.283], [9.966, 4.0, 22.831], [10.223, 3.756, 19.529], [9.965, 0.498, 22.835], [4.764, 2.251, 24.793], [6.524, 9.23, 21.172], [4.714, 0.501, 22.839], [0.882, 5.748, 23.317], [0.651, 5.53, 21.236], [3.41, 8.941, 17.94], [5.136, 7.845, 19.413], [9.963, 7.499, 22.832], [1.994, 7.5, 23.037], [4.952, 2.086, 15.494], [10.012, 2.25, 24.791], [7.572, 9.249, 24.841], [7.572, 5.744, 24.846], [7.15, 7.545, 20.073], [6.129, 9.248, 23.319], [8.173, 4.133, 17.498], [2.961, 1.491, 17.029], [2.322, 2.248, 24.852], [0.009, 7.469, 20.564], [6.79, 0.49, 20.164], [0.391, 9.365, 18.391], [2.323, 9.248, 24.852], [0.646, 9.311, 21.241], [3.467, 7.498, 24.429], [7.244, 0.498, 23.025], [4.714, 4.005, 22.841], [1.994, 0.498, 23.039], [1.958, 0.625, 19.353], [0.881, 2.247, 23.32], [8.687, 1.189, 20.231], [1.23, 0.448, 17.162], [2.046, 7.426, 19.844], [10.013, 9.244, 24.791], [8.718, 7.494, 24.418], [1.835, 3.907, 20.384], [7.571, 2.245, 24.84], [3.487, 0.629, 20.682], [3.822, 7.346, 20.872], [0.88, 9.247, 23.32], [9.215, 5.666, 16.953], [7.244, 3.998, 23.027], [10.163, 1.347, 18.064], [4.684, 4.424, 16.416], [5.925, 2.043, 21.182], [7.241, 7.496, 23.033], [3.467, 3.998, 24.428], [10.013, 5.745, 24.788], [8.717, 3.995, 24.416], [5.946, 5.954, 21.195], [8.922, 8.753, 19.916], [4.764, 5.748, 24.803], [3.459, 9.252, 21.229], [2.321, 5.748, 24.848], [1.571, 7.685, 17.845], [5.249, 5.539, 18.807], [5.464, 7.603, 16.69], [4.766, 9.25, 24.798], [6.127, 5.745, 23.324], [6.994, 1.508, 18.246], [3.972, 4.916, 17.836], [0.42, 6.828, 16.381], [6.925, 9.312, 18.542], [1.718, 9.151, 16.101], [10.422, 6.689, 18.676], [5.399, 10.238, 16.695], [2.736, 4.242, 14.858], [4.807, 3.205, 18.735], [9.109, 4.504, 20.998], [1.494, 6.573, 13.938], [8.642, 2.643, 18.636], [8.35, 6.559, 15.35], [0.445, 8.142, 14.908], [2.435, 4.104, 18.424], [3.1, 6.375, 17.348], [9.575, 7.749, 13.345], [7.93, 7.021, 18.09], [3.397, 5.253, 20.736], [4.85, 0.401, 19.242], [8.66, 6.398, 20.856], [1.229, 1.376, 15.066], [7.493, 3.773, 20.142], [0.607, 1.448, 13.041], [5.133, 8.855, 17.721], [3.048, 2.292, 15.072], [8.897, 8.794, 17.825]]}, "structure_after_r2SCAN": {"cell_angstrom": [10.5, 10.5, 30.0], "elements": "Si Si O O Si O Si O Si Si O O O O O O Si O O Si O O Si O O O O O Si O O O O Si O O Si Si O O Si O Si Si O O Si Si O O O O O O Si O O O O O O O Si O O Si O Si Si O O Si O O O Hf Hf O Hf Hf O Hf Hf O O O O O O Hf O O O O O O O O O Hf Hf O O O Hf Hf O O O Hf O O O O Hf O Hf O O Hf Hf O Hf Hf Hf Hf O O O O O Hf O Hf O O O O O Hf O O O Hf O Tc O O O O O O O Sn O Sn O Sn O O O O O O O O O Sn Tc Sn Sn", "tags": "101011110001111000100001101100000001100111100011101010011100011000010001112212221112122122111221222121121112122221211122121121211122221121211122111111111111111111111111111", "positions_angstrom": [[1.782, 4.72, 13.366], [3.743, 7.962, 6.188], [0.004, 9.674, 12.998], [6.683, 7.696, 8.083], [8.408, 6.172, 13.632], [1.243, 7.743, 9.57], [6.215, 9.688, 11.973], [2.723, 5.622, 9.243], [7.82, 4.75, 7.241], [2.595, 2.684, 7.517], [5.491, 1.182, 6.354], [2.905, 1.279, 12.946], [4.802, 5.704, 12.469], [5.512, 0.433, 12.726], [6.143, 9.925, 10.368], [7.615, 5.301, 8.759], [2.109, 6.927, 8.497], [10.08, 1.79, 8.353], [6.254, 6.738, 10.513], [6.416, 6.373, 8.967], [4.412, 10.348, 8.316], [3.906, 3.559, 7.836], [4.159, 0.345, 6.78], [7.775, 9.491, 12.416], [5.323, 8.372, 12.315], [9.396, 4.462, 7.077], [4.794, 2.985, 12.554], [4.247, 1.194, 10.597], [6.806, 7.455, 6.471], [1.114, 6.364, 7.365], [6.284, 1.548, 8.85], [2.072, 2.208, 8.953], [2.573, 7.153, 5.335], [4.028, 4.717, 8.957], [5.128, 5.672, 8.304], [0.492, 1.46, 10.992], [10.509, 8.769, 9.341], [6.64, 1.864, 7.285], [7.368, 5.939, 6.215], [2.649, 4.495, 12.01], [9.681, 3.547, 13.812], [0.621, 3.586, 12.988], [9.264, 8.907, 12.23], [9.496, 8.738, 6.543], [3.752, 9.564, 5.888], [1.523, 3.654, 6.844], [4.37, 1.458, 12.193], [0.752, 1.309, 9.41], [4.619, 4.137, 10.319], [0.493, 5.216, 5.148], [7.058, 6.675, 13.012], [6.892, 3.44, 7.008], [10.055, 3.986, 15.29], [9.544, 8.254, 8.104], [1.056, 6.641, 5.773], [8.766, 4.701, 13.084], [9.572, 8.744, 10.667], [9.297, 2.004, 13.484], [3.296, 7.754, 7.752], [2.926, 1.389, 6.626], [8.011, 1.134, 6.888], [0.764, 10.188, 9.128], [4.224, 4.333, 11.862], [10.473, 7.84, 5.59], [5.292, 7.533, 5.855], [9.605, 1.288, 6.859], [10.063, 10.273, 6.478], [5.264, 0.498, 9.53], [0.107, 3.94, 6.14], [7.954, 8.522, 6.001], [10.096, 2.412, 5.751], [5.816, 6.858, 12.051], [0.981, 1.832, 20.75], [9.489, 8.944, 15.617], [2.19, 3.612, 22.56], [8.91, 0.111, 23.942], [5.414, 3.6, 20.126], [4.909, 7.117, 22.367], [3.663, 0.114, 23.952], [6.324, 1.863, 22.841], [3.552, 2.324, 20.386], [5.277, 1.295, 17.011], [0.226, 0.127, 19.901], [10.161, 3.616, 22.356], [10.387, 3.405, 18.98], [10.16, 0.114, 22.36], [4.959, 1.867, 24.318], [6.652, 8.825, 20.726], [4.909, 0.117, 22.364], [1.077, 5.364, 22.842], [0.845, 5.133, 20.761], [3.516, 8.62, 17.448], [5.222, 7.463, 18.972], [10.158, 7.115, 22.357], [2.19, 7.115, 22.562], [4.983, 1.902, 15.167], [10.208, 1.866, 24.316], [7.768, 8.864, 24.366], [7.767, 5.359, 24.371], [7.255, 7.096, 19.669], [6.324, 8.864, 22.844], [8.222, 3.724, 17.087], [3.111, 1.066, 16.681], [2.517, 1.864, 24.377], [0.138, 7.11, 20.131], [6.944, 0.075, 19.729], [0.489, 8.929, 18.0], [2.518, 8.864, 24.376], [0.797, 8.936, 20.797], [3.662, 7.114, 23.953], [7.439, 0.113, 22.55], [4.909, 3.621, 22.366], [2.189, 0.114, 22.563], [2.081, 0.219, 18.957], [1.076, 1.863, 22.845], [8.811, 0.818, 19.825], [1.372, 0.042, 16.83], [2.163, 7.086, 19.428], [10.208, 8.86, 24.316], [8.913, 7.11, 23.943], [2.035, 3.529, 19.841], [7.766, 1.861, 24.365], [3.639, 0.255, 20.244], [3.915, 7.012, 20.427], [1.076, 8.863, 22.845], [9.368, 5.266, 16.719], [7.44, 3.614, 22.551], [10.287, 0.924, 17.716], [4.784, 4.229, 15.912], [6.087, 1.651, 20.702], [7.436, 7.111, 22.558], [3.662, 3.613, 23.952], [10.208, 5.361, 24.313], [8.912, 3.611, 23.941], [6.141, 5.549, 20.735], [9.029, 8.365, 19.518], [4.959, 5.364, 24.328], [3.586, 8.89, 20.824], [2.516, 5.364, 24.372], [1.693, 7.299, 17.415], [5.589, 5.118, 18.295], [5.611, 7.238, 16.293], [4.961, 8.866, 24.322], [6.322, 5.361, 22.849], [7.163, 1.068, 17.807], [4.194, 4.598, 17.419], [0.52, 6.494, 15.996], [7.032, 8.928, 18.113], [1.765, 8.81, 15.677], [10.591, 6.223, 18.289], [5.542, 9.859, 16.209], [2.571, 4.013, 14.615], [5.0, 2.842, 18.247], [9.341, 4.114, 20.514], [1.336, 6.264, 13.502], [8.774, 2.238, 18.188], [8.481, 6.264, 15.205], [0.426, 7.83, 14.542], [2.634, 3.694, 17.882], [3.294, 6.069, 17.056], [9.43, 7.441, 13.058], [8.058, 6.62, 17.781], [3.611, 4.868, 20.103], [4.991, -0.009, 18.8], [8.824, 5.987, 20.44], [1.215, 1.134, 14.898], [7.698, 3.369, 19.726], [0.556, 1.202, 12.953], [5.25, 8.514, 17.288], [3.041, 2.108, 14.886], [8.976, 8.414, 17.431]]}, "run_times": ["melt and quench of 2 cells with the learned potential PET-MAD, 64 runs (171 atoms): 4,347 to 7,940 s each on 4 vCPUs (AMD EPYC).", "r²SCAN relaxation, 126 runs (171 atoms): 133 to 1,594 s each on 16 vCPUs (AMD EPYC, Intel Xeon).", "HSE06 single point, 4 runs (171 atoms): 742 to 1,314 s each on 16 vCPUs (AMD EPYC)."]}